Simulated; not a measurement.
{"material": "amorphous Sb₃₄As₂₂Se₄₄", "family": "infrared chalcogenide glasses", "design": {"base": "Se", "second": "Sb", "second_percent": 34, "third": "As", "third_percent": 22, "fourth": null, "fourth_percent": 0}, "nominal_atomic_percent": {"As": 22.0, "Sb": 34.0, "Se": 44.0}, "method": "One cell of this glass, which learned potentials quenched from the melt and DFT then relaxed. One cell's values scatter about the glass's. The melts were cooled under a load, which was chosen to bring six trial glasses near their measured densities. So fast a quench leaves more disorder than a real glass has, and the composition may really crystallise or unmix. VASP then calculated the cells in r²SCAN+rVV10 at one k-point, without spin. A cell counts as relaxed if no force is over 0.15 eV/Å. A learned potential proposes how the ions follow a strain or a field, and directions in which it slides are pinned. That can leave one cell's modulus a fifth too high. The moduli are Voigt's averages, an upper bound. Neighbours are counted within 0.4 Å of the sum of their covalent radii but not across four-membered rings, and their means are over the atoms. The mean bond length averages each kind of bond's median. The formation energy is from the elements' crystals and molecules, whose runs had their own cutoff and k-meshes, with no correction. The electrons' responses are plain r²SCAN's. The spectrum is of independent electrons on a finer mesh, with the empty bands raised by HSE06's shift. Tauc's line is fitted where α is 100,000 to 400,000 per cm. The index is at 1550 nm, from that spectrum alone. The index leaves out the defects' absorption, below the Tauc gap or under 0.25 eV in r²SCAN. A nearly gapless cell's index can be a fifth from the others'.", "check_against_measurements": {"summary": "Against measurements on chalcogenide films and glasses, this method's mean error, and its root-mean-square error in a change, were: density 3% low and 4% (32 cases, and 1 with no value); Young's modulus 14% low and 20% (32 cases); index 7% high and 11% (18 cases); dielectric constant κ 4% high and 24% (8 cases, and 2 with no value); Tauc gap 22% low and 29% (27 cases). Over amorphous materials of all sorts, they were 1% high and 2% for 50 bond lengths, and 1% high and 13% for 53 coordination numbers. Between like materials the Tauc gap did no better than predicting no change. There were too few cases to judge dielectric constant κ. No formation energy or thermal conductivity was compared.", "properties": {"density": {"bar": "met", "least_change_taken_as_resolved": "10%"}, "Young's modulus": {"bar": "missed, with an error in a change of 20%, against a bar of 13% and 44% for predicting no change", "least_change_taken_as_resolved": "22%"}, "refractive index": {"bar": "missed, with an error in a change of 11%, against a bar of 3.5% and 22% for predicting no change", "least_change_taken_as_resolved": "13%"}, "mean bond length": {"bar": "missed, with an error in a change of 2.7% among films, against a bar of 2% and 22% for predicting no change", "least_change_taken_as_resolved": "4%"}, "mean coordination number": {"bar": "missed, with an error in a change of 13% (15% among films), against a bar of 10% and 69% for predicting no change", "least_change_taken_as_resolved": "17%"}}, "failed": {"Tauc gap, between like materials": "an error in a change of 29%, against a bar of 9% and 24% for predicting no change"}}, "atoms_in_the_cell": {"As": 22, "Sb": 34, "Se": 44}, "density_g_per_cm3": 5.145, "youngs_modulus_gpa": 19.864, "mean_coordination": 2.6, "mean_bond_length_angstrom": 2.62, "formation_energy_ev_per_atom": -0.085, "refractive_index": 3.635, "tauc_gap_ev": 1.015, "bulk_modulus_gpa": 15.505, "shear_modulus_gpa": 7.72, "hse06_gap_between_levels_at_gamma_ev": 0.923, "failures": ["It gave no response to a field. The electrons didn't reach self-consistency."], "structure_from_the_learned_potential": {"cubic_cell_side_angstrom": 14.357, "positions_angstrom": {"As": [[2.904, 5.953, 12.797], [2.646, 10.529, 6.349], [4.213, 5.461, 10.787], [2.451, 12.74, 5.315], [2.762, 10.323, 10.181], [6.307, 3.308, 12.154], [7.061, 8.313, 4.938], [1.518, 8.237, 10.255], [4.399, 1.857, 13.043], [4.747, 7.643, 5.465], [9.011, 11.82, 6.99], [7.087, 10.145, 6.714], [1.773, 8.135, 12.671], [2.668, 2.298, 6.92], [6.029, 11.248, 4.713], [3.775, 9.552, 12.289], [7.518, 13.426, 8.127], [3.323, 1.511, 4.668], [9.932, 11.07, 9.211], [9.707, 5.918, 14.354], [4.807, 13.053, 5.821], [4.023, 9.779, 4.439]], "Sb": [[14.047, 3.732, 6.935], [2.019, 5.318, 4.604], [5.568, 4.758, 7.272], [9.406, 1.922, 12.638], [6.734, 0.903, 6.11], [12.681, 13.366, 14.254], [12.719, 3.954, 1.876], [13.312, 7.695, 2.515], [8.406, 9.444, 12.846], [5.172, 12.024, 8.249], [0.216, 9.511, 5.741], [5.445, 7.777, 11.083], [11.404, 5.894, 8.581], [8.674, 8.191, 2.251], [1.574, 14.203, 7.467], [7.796, 7.788, 9.164], [10.09, 1.493, 4.969], [13.326, 8.755, 9.875], [5.273, 12.652, 0.028], [8.544, 12.797, 10.763], [3.154, 5.997, 8.377], [1.268, 2.768, 3.451], [10.58, 7.173, 5.109], [1.236, 12.33, 11.14], [12.155, 12.595, 9.21], [11.019, 1.918, 8.763], [5.068, 8.364, 0.74], [11.74, 5.219, 12.665], [9.231, 12.389, 1.062], [5.265, 1.994, 1.617], [2.829, 5.949, 1.881], [1.869, 0.233, 14.222], [2.381, 2.544, 11.2], [0.4, 11.541, 2.485]], "Se": [[13.144, 11.311, 11.379], [13.83, 6.588, 8.29], [10.073, 9.508, 3.969], [14.03, 1.693, 5.294], [11.282, 0.086, 6.859], [13.576, 2.468, 9.149], [12.63, 11.049, 1.09], [4.788, 2.355, 8.138], [13.845, 6.032, 4.451], [3.164, 3.485, 0.975], [10.103, 11.605, 13.019], [11.131, 0.213, 10.785], [7.4, 5.206, 9.153], [10.49, 8.237, 0.289], [13.976, 5.94, 0.716], [7.453, 1.647, 10.859], [4.625, 13.97, 12.22], [10.038, 3.985, 11.147], [12.226, 2.975, 13.866], [11.454, 4.276, 6.51], [5.373, 6.461, 2.476], [8.141, 6.237, 5.368], [13.481, 11.641, 4.767], [7.452, 14.027, 0.164], [6.481, 6.993, 13.362], [8.514, 2.823, 6.523], [6.729, 10.846, 11.205], [9.544, 7.765, 11.113], [10.354, 5.071, 2.16], [1.211, 8.951, 2.597], [1.677, 11.988, 13.728], [10.737, 0.113, 1.26], [8.275, 14.167, 4.234], [4.559, 8.164, 7.882], [4.136, 13.964, 2.035], [1.079, 4.49, 12.34], [5.17, 2.939, 4.196], [14.0, 10.569, 8.105], [10.456, 8.141, 7.527], [6.996, 10.055, 1.428], [7.708, 3.365, 14.126], [14.248, 0.263, 1.601], [0.488, 1.007, 12.115], [3.492, 13.822, 9.209]]}}, "structure_relaxed_by_dft": {"cubic_cell_side_angstrom": 14.405, "positions_angstrom": {"As": [[2.521, 5.589, 12.609], [2.657, 10.645, 6.461], [4.249, 5.371, 10.876], [2.476, 12.894, 5.448], [2.751, 10.34, 10.267], [6.404, 3.329, 12.696], [7.104, 8.47, 5.011], [1.478, 8.251, 10.221], [4.584, 1.879, 13.729], [4.774, 7.753, 5.563], [9.054, 11.849, 7.016], [7.116, 10.204, 6.841], [1.659, 7.95, 12.633], [2.765, 2.397, 6.88], [6.084, 11.341, 4.797], [3.637, 9.418, 12.38], [7.552, 13.51, 8.181], [3.287, 1.474, 4.603], [10.013, 11.078, 9.241], [9.801, 5.929, 0.075], [4.861, 13.177, 5.906], [4.027, 9.906, 4.537]], "Sb": [[14.064, 3.709, 6.986], [1.972, 5.427, 4.488], [5.614, 4.874, 7.256], [9.532, 1.879, 12.77], [6.708, 1.136, 5.821], [12.685, 13.364, 14.296], [12.866, 4.041, 1.957], [13.382, 7.782, 2.49], [8.401, 9.498, 12.956], [5.224, 12.101, 8.317], [0.212, 9.645, 5.748], [5.41, 7.673, 11.31], [11.384, 5.929, 8.593], [8.668, 8.222, 2.335], [1.709, 0.012, 7.664], [7.667, 7.817, 9.347], [10.148, 1.435, 4.679], [13.317, 8.81, 9.783], [5.147, 12.36, 14.209], [8.49, 12.797, 10.66], [3.185, 5.999, 8.473], [1.454, 2.86, 3.248], [10.612, 7.247, 5.171], [1.225, 12.453, 11.178], [12.17, 12.719, 9.243], [10.798, 1.992, 8.61], [5.032, 8.53, 0.888], [11.825, 5.227, 12.766], [9.269, 12.386, 1.192], [6.175, 1.096, 1.495], [2.851, 6.121, 1.786], [1.938, 0.251, 14.313], [2.219, 2.337, 10.863], [0.463, 11.707, 2.533]], "Se": [[13.174, 11.459, 11.394], [13.791, 6.724, 8.194], [10.114, 9.577, 4.002], [14.256, 1.753, 5.325], [11.082, 0.122, 6.791], [13.36, 2.392, 9.121], [12.755, 11.074, 1.154], [4.953, 2.393, 8.002], [13.86, 6.094, 4.451], [3.286, 3.689, 1.257], [10.147, 11.556, 13.215], [11.031, 0.301, 10.68], [7.43, 5.208, 9.15], [10.488, 8.268, 0.324], [14.1, 5.997, 0.699], [7.394, 1.727, 11.195], [4.542, 14.209, 12.466], [10.025, 3.996, 11.337], [12.351, 3.014, 14.014], [11.471, 4.298, 6.513], [5.328, 6.679, 2.659], [8.159, 6.322, 5.338], [13.584, 11.832, 4.814], [7.451, 13.746, 14.217], [6.347, 6.962, 13.625], [8.516, 3.064, 5.86], [6.737, 10.828, 11.218], [9.497, 7.77, 11.248], [10.5, 5.151, 2.263], [1.209, 9.064, 2.711], [1.753, 12.041, 13.72], [10.759, 0.076, 1.285], [8.277, 14.174, 3.99], [4.492, 8.256, 7.962], [4.371, 13.485, 2.007], [0.884, 4.587, 11.138], [5.287, 2.669, 4.106], [14.049, 10.681, 8.132], [10.409, 8.176, 7.595], [7.042, 10.125, 1.505], [7.974, 3.175, 0.18], [14.229, 0.192, 1.608], [0.479, 0.958, 12.296], [3.669, 13.983, 9.332]]}}, "run_times": ["melt and quench on a learned NEP in LAMMPS, and an anneal on PET-MAD-S 1.6, 6 runs (100 atoms): 1,034 to 1,379 s each on 4 vCPUs (AMD EPYC).", "r²SCAN+rVV10 relaxation in VASP, 6 runs (100 atoms): 827 to 1,968 s each on 16 vCPUs (AMD EPYC).", "r²SCAN response to a field in VASP, 3 runs (100 atoms): 1,358 to 3,159 s each on 16 vCPUs (AMD EPYC, Intel Xeon).", "r²SCAN+rVV10 elastic constants in VASP, 6 runs (100 atoms): 671 to 1,204 s each on 16 vCPUs (AMD EPYC).", "HSE06 levels in VASP, 4 runs (100 atoms): 202 to 236 s each on 16 vCPUs (AMD EPYC).", "r²SCAN optical spectrum in VASP, 4 runs (100 atoms): 449 to 767 s each on 16 vCPUs (AMD EPYC).", "r²SCAN+rVV10 force constants in VASP, 2 runs (100 atoms): 473 to 600 s each on 16 vCPUs (AMD EPYC).", "r²SCAN response to a field in VASP, with no result: 5,511 s on 16 vCPUs (AMD EPYC)."]}